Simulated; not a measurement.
{"formula": "In2SeS2", "space_group": "I4_1md", "property": "lattice thermal conductivity", "of": {"temperature_K": 300}, "method": {"name": "the phonons' Boltzmann equation with three-phonon, four-phonon and isotope scattering, and wave-like tunnelling between branches, on forces from r²SCAN+rVV10", "program": "The DFT code, phono3py 4.13 and FourPhonon 1.3, with our own scripts for the force constants", "known_error": "In our test of r²SCAN near 300 K on 44 crystals that are bonded in three dimensions, it lay typically 13% above single crystals' measured values and 50% above polycrystals', and one in ten was off by a factor of 2."}, "notes": ["The crystal is taken as perfectly ordered, and any mixing of its elements on one kind of site, as in a solid solution, would usually lower the conductivity, and greatly if their masses differ widely.", "The conductivity is a mean over directions, for the perfect lattice as it is at 0 K, whether or not that survives to this temperature.", "The force constants were fitted to the forces in 128 randomly displaced supercells, with Born charges found by perturbation theory with r²SCAN.", "The strongest bonds set the cubic forces' share, which says little of a loosely held atom.", "The carriers' medians are weighted by the heat that each mode carries, and that of the free path needn't be the product of the other two. These medians follow whichever modes still carry the heat, so more scattering can raise them.", "Branches are counted from the lowest at each wavevector.", "The phonons' mesh has 810 wavevectors, and a listed mode's share of the heat is that of all its equivalent wavevectors together. The modes nearest Γ also stand for the longer waves that the mesh misses, so their shares, and those of the lowest frequencies, depend on the mesh. The four-phonon rates are sampled at random, so the lifetime and share of a mode that is scattered mostly that way can be far off.", "Tunnelling between branches is in the conductivity, and is left out of the shares of the heat and of the medians.", "The grains' walls are taken to scatter every phonon. The values by axis within one grain have the bulk crystal's tunnelling.", "Wavevectors q are in the reciprocal axes of the conventional cell.", "The remaining notes are on the crystal's structure and ground state.", "The gap in r²SCAN+rVV10 is typically 20 to 30% too narrow, by our tests."], "structure": {"cell": {"a": 7.324, "c": 11.245}, "sites": [["In", "8b", 0, 0.234, 0], ["Se", "4a", 0, 0, 0.6066], ["S", "8b", 0, 0.2499, 0.2194]], "relaxed_in": "r²SCAN+rVV10", "starting_structure": "a calculated one, made by putting other elements into a structure from the Materials Project or the Crystallography Open Database and relaxing it with the learned potential PET-OMat"}, "values": {"conductivity_W_per_m_K": 1.5, "conductivity_by_axis_W_per_m_K": {"a": 1.6, "b": 1.6, "c": 1.4}, "isotopically_pure_conductivity_W_per_m_K": 1.6, "conductivity_in_100_nm_grains_W_per_m_K": 1.0, "conductivity_by_axis_within_one_100_nm_grain_W_per_m_K": {"a": 1.1, "b": 1.1, "c": 0.84}, "frequency_below_which_heat_is_carried_in_100_nm_grains_cm-1": {"50%": 33, "90%": 143}, "percent_of_heat_by_the_lowest_three_branches_in_100_nm_grains": 54, "lattice_thermal_diffusivity_mm2_per_s": 1.2, "isochoric_heat_capacity_MJ_per_m3_K": 1.27, "heat_carriers": {"median_free_path_nm": 29, "median_speed_km_per_s": 1.4, "median_lifetime_ps": 22, "percent_of_heat_capacity_that_carries_half_the_heat": 0.76}, "frequency_below_which_heat_is_carried_cm-1": {"50%": 23, "90%": 136}, "percent_of_heat_by_frequency_cm-1": {"0 to 20": 43, "20 to 40": 28, "40 to 60": 6, "60 to 80": 2, "80 to 100": 2, "100 to 120": 4, "120 to 140": 8, "140 to 160": 5, "over 160": 2}, "percent_of_heat_by_branch": {"1": 18, "2": 34, "3": 17, "4": 2, "5": 2, "6": 2, "7 to 30": 25}, "modes_that_carry_the_most_heat": [{"branch": 2, "at": "q = (1/9, 0, 0)", "equivalent_wavevectors": 4, "frequency_cm-1": 9, "speed_km_per_s": 1.9, "lifetime_ps": 220, "percent_of_heat": 6.2}, {"branch": 2, "at": "q = (1/9, 0, 1/5)", "equivalent_wavevectors": 8, "frequency_cm-1": 15, "speed_km_per_s": 1.9, "lifetime_ps": 99, "percent_of_heat": 5.8}, {"branch": 3, "at": "q = (1/9, 0, 0)", "equivalent_wavevectors": 4, "frequency_cm-1": 16, "speed_km_per_s": 3.1, "lifetime_ps": 57, "percent_of_heat": 4.3}, {"branch": 3, "at": "q = (1/9, 0, 1/5)", "equivalent_wavevectors": 8, "frequency_cm-1": 22, "speed_km_per_s": 2.5, "lifetime_ps": 31, "percent_of_heat": 3.1}, {"branch": 3, "at": "q = (0, 0, 1/5)", "equivalent_wavevectors": 2, "frequency_cm-1": 18, "speed_km_per_s": 2.9, "lifetime_ps": 73, "percent_of_heat": 3.0}, {"branch": 2, "at": "q = (1/9, 1/9, 1/5)", "equivalent_wavevectors": 8, "frequency_cm-1": 18, "speed_km_per_s": 1.8, "lifetime_ps": 67, "percent_of_heat": 3.0}, {"branch": 1, "at": "q = (1/9, 1/9, 1/5)", "equivalent_wavevectors": 8, "frequency_cm-1": 15, "speed_km_per_s": 1.6, "lifetime_ps": 84, "percent_of_heat": 2.8}, {"branch": 1, "at": "q = (1/9, 0, 0)", "equivalent_wavevectors": 4, "frequency_cm-1": 6, "speed_km_per_s": 1.2, "lifetime_ps": 220, "percent_of_heat": 2.5}], "heat_capacity_weighted_anharmonic_linewidth_percent_of_frequency": 2.7, "that_linewidth_without_four_phonon_scattering_percent": 1.6, "cubic_forces_at_classical_thermal_displacements_percent_of_harmonic": 20, "four_phonon_percent_of_heat_carrying_phonons_scattering": 29, "tunnelling_percent_of_conductivity": 7}, "ground_state": {"method": "r²SCAN+rVV10", "program": "dft", "energy_above_hull_meV_per_atom": 70, "magnetic_order": "none"}, "notes_on_the_results": {"notes": ["The conductivity would be 51% higher without four-phonon scattering, and unchanged in the relaxation-time approximation.", "Our own correction for the longest sound waves, which phono3py's mesh samples poorly, gives 14% of the conductivity.", "Tunnelling isn't calculated again for the mean values without four-phonon scattering, with one isotope of each element and in grains, but is held at 0.11 W/(m K).", "By the fitted force constants, the lowest optical mode at Γ is 31 cm⁻¹, moving the atoms mostly perpendicular to c, with 83% of its kinetic energy on In and 17% on S; and the lowest mode of the waves that double the cell, at the zone-boundary point q = (0, 0, 1), is 19 cm⁻¹, moving the atoms mostly perpendicular to c, with 53% of its kinetic energy on In, 33% on Se and 13% on S. Under 40 cm⁻¹ the fit can be off by tens of cm⁻¹, and can hide a weak instability.", "A separate calculation of its harmonic spectrum, by frozen waves, found no imaginary mode at its own wavevectors."]}, "run_times": {"this_property": ["Drawing of randomly displaced supercells: 1 s on 4 vCPUs (AMD EPYC).", "r²SCAN+rVV10 single point, 132 runs: from 8 s (30 atoms, 9 k-points) to 27 s (40 atoms, 12 k-points) on 16 vCPUs (AMD EPYC), summing to 34 min.", "r²SCAN DFPT permittivity and Born charges with their ground state (10 atoms, 75 k-points, further k-points of its own for the field's response): 13 s on 16 vCPUs (AMD EPYC).", "phono3py and FourPhonon, phonon Boltzmann transport with three-phonon scattering and randomly sampled four-phonon processes, after a fit of force constants to given forces (10 atoms, 810 three-phonon q-points): 2.1 min on 16 vCPUs (AMD EPYC).", "Together these used 9.6 vCPU-hours."]}}